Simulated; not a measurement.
{"material": "amorphous Ga₃₈In₃₄Zn₂₈ oxide", "nominal_atomic_percent": {"Ga": 16.1, "In": 14.41, "O": 57.63, "Zn": 11.86}, "how_its_cells_were_made": "The learned potential PET-MAD-S 1.6 cooled 6 melts of about 98 atoms (starting temperature 3100 to 3600 K) at 69 to 80 K/ps, with its pressure corrected to DFT's, to 45% of their starting temperature, and then to 300 K in a few ps. VASP, in r²SCAN+rVV10 without spin, then relaxed each glass's atoms and volume at 0 K. Springs kept the hot anions from pairing. So fast a quench leaves more disorder than a real glass has, and the composition may really crystallise or unmix.", "cell": "Number 3 of 6. One cell's values scatter about the glass's.", "atoms_in_the_cell": {"Ga": 16, "In": 14, "O": 56, "Zn": 11}, "structure": {"method": "A learned potential's quench, last relaxed in r²SCAN+rVV10 by our DFT code.", "cubic_cell_side_angstrom": 10.636, "positions_angstrom": {"Ga": [[3.43, 7.6, 8.39], [1.11, 5.49, 9.77], [6.97, 5.66, 3.46], [4.71, 2.68, 6.96], [9.7, 3.8, 4.37], [6.31, 5.77, 6.8], [1.28, 10.43, 10.27], [9.64, 7.72, 4.28], [1.85, 4.32, 6.97], [4.26, 2.38, 2.23], [1.62, 0.6, 2.7], [10.19, 2.65, 9.95], [6.17, 0.33, 1.85], [6.85, 0.39, 6.86], [9.63, 8.18, 10.17], [4.01, 5.01, 4.83]], "In": [[4.23, 10.22, 4.71], [7.13, 7.78, 1.51], [6.67, 2.46, 4.09], [7.9, 5.22, 10.09], [3.11, 2.46, 9.9], [1.1, 9.29, 5.86], [9.29, 0.39, 4.59], [9.63, 6.21, 7.25], [6.81, 8.25, 8.47], [3.87, 10.47, 8.13], [1.85, 4.22, 2.02], [9.1, 0.25, 1.39], [8.36, 2.98, 7.15], [6.58, 2.13, 10.0]], "O": [[3.15, 3.52, 8.05], [7.01, 7.15, 10.15], [8.07, 4.9, 7.82], [3.83, 8.99, 9.62], [7.34, 0.46, 0.36], [10.52, 0.08, 6.72], [2.97, 5.53, 3.37], [4.88, 1.72, 8.72], [7.71, 0.86, 3.0], [10.57, 7.55, 5.96], [1.13, 3.5, 10.41], [2.87, 6.12, 9.36], [6.46, 2.06, 6.13], [10.58, 3.95, 2.79], [9.77, 6.4, 9.62], [2.87, 8.46, 2.3], [5.64, 9.22, 1.74], [4.97, 1.44, 0.79], [2.71, 8.83, 7.15], [10.14, 2.46, 8.15], [5.95, 4.27, 10.17], [7.88, 4.21, 4.1], [7.88, 7.38, 3.81], [10.28, 0.75, 10.29], [10.26, 5.08, 5.5], [0.22, 6.85, 3.21], [1.0, 5.89, 0.94], [4.21, 3.25, 5.2], [8.81, 9.02, 8.77], [2.52, 2.3, 2.94], [7.68, 10.06, 5.56], [5.76, 9.74, 7.53], [0.65, 5.15, 8.04], [2.68, 5.67, 6.0], [7.74, 1.24, 8.25], [5.64, 6.39, 2.3], [0.78, 8.69, 10.49], [8.99, 8.75, 1.21], [2.07, 0.81, 8.91], [5.6, 4.23, 7.45], [10.49, 0.98, 2.73], [5.73, 5.73, 4.99], [4.96, 8.38, 4.65], [5.12, 6.86, 7.94], [9.1, 2.31, 5.29], [1.32, 2.88, 5.95], [3.56, 3.73, 0.89], [10.37, 9.38, 4.13], [3.87, 0.92, 6.32], [8.52, 3.22, 10.42], [7.55, 7.2, 6.72], [5.56, 3.6, 2.75], [8.07, 5.75, 1.62], [2.18, 10.62, 4.39], [5.07, 0.98, 3.39], [2.36, 0.28, 1.03]], "Zn": [[4.53, 5.03, 8.9], [6.8, 8.33, 5.22], [5.24, 4.83, 1.23], [1.22, 6.02, 4.71], [4.15, 7.35, 3.15], [9.9, 5.6, 1.97], [1.3, 7.69, 1.66], [2.68, 2.06, 4.94], [3.85, 9.29, 0.87], [0.98, 1.57, 7.29], [9.41, 0.17, 8.38]]}}, "density": {"method": "The volume that VASP's r²SCAN+rVV10 gave after the learned potential's quench.", "known_error": "It was 4% from the measured density (root mean square) in 45 oxide glasses and dense films.", "g_per_cm3": 5.99}, "thermal_conductivity": {"method": "Calculated by the harmonic theory of Allen and Feldman, in r²SCAN+rVV10 without spin, by our plane-wave PAW DFT code. That relaxed the cell's atoms again at its volume, to 0.003 eV/Å, and found its force constants by perturbation theory, at 500 eV and Γ. They were interpolated to 4×4×4 wavevectors, with the long-ranged forces of the Born charges. A mode's diffusivity sums its couplings to the others by the heat flux, and we gave that sum's delta function a Gaussian's standard deviation of 1 meV, which is four spacings of the lower half of the modes. The modes have Bose–Einstein statistics, and the structure is frozen at every temperature. Anharmonicity, the long free paths of sound waves, any electrons' heat and a film's interfaces are left out.", "known_error": "It usually reads low, and it failed its check on films. For about 55 bulk oxide glasses at room temperature, it gave a median 0.8 of the measured value, and 0.65 to 1.1 for eight in ten. About a quarter of those were measured as diffusivities, which we multiplied by our own heat capacities. For 19 oxide and nitride films the median was 0.8 too, but that range was 0.5 to 1.6, and it predicted the changes between one laboratory's films no better than assuming none. In–Zn and In–Ga–Zn oxides read 0.45 to 0.75, and no oxide of Hf or Zr could be checked. Other temperatures are nearly unchecked, and the cold values can be much lower still, as Si₃N₄'s was at 100 K.", "at_300_k_w_per_m_k": 0.796, "along_x_y_and_z_at_300_k_w_per_m_k": [0.826, 0.805, 0.756], "by_temperature_w_per_m_k": {"100 K": 0.472, "150 K": 0.606, "200 K": 0.694, "250 K": 0.754, "300 K": 0.796, "400 K": 0.846, "500 K": 0.874, "600 K": 0.89}}, "dielectric_response": {"method": "Perturbation theory in r²SCAN+rVV10 by our DFT code, on a shifted 2×2×2 mesh, with the ions' part from the harmonic modes at Γ. One soft mode can dominate that part in a cell.", "known_error": "These weren't themselves checked against measurements. In 356 oxide cells both constants were a median 2% above those of a method in VASP, whose static constant erred by about 25% against measured oxides. That one was 1.6 to 1.8 times too high for five of nine films with much La or Zr, and only 0.4 to 0.6 of the four highest measured constants, those of Nb₂O₅, SrTa₂O₆, LaLuO₃ and a bismuth borate.", "electronic_dielectric_constant": 4.11, "static_dielectric_constant": 17.2, "mean_born_charges_e": {"Ga": 2.91, "In": 3.25, "O": -2.07, "Zn": 2.14}}, "run_times": ["r²SCAN+rVV10 relaxation, perturbation theory with a field and Allen–Feldman sums in our DFT code (97 atoms): 590 s on 16 vCPUs (AMD EPYC)."]}